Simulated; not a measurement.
{"formula": "Sr2InMoO6", "space_group": "P2_1/c", "property": "dielectric response", "method": {"name": "r²SCAN+U (U = 2.7 eV on Mo) finite displacements for the vibrations and the Born charges, by forces and Berry phases, and HSE06 perturbation theory for the electronic permittivity, at 0 K, in its magnetic order", "program": "dft", "known_error": "In our tests of this method on magnetic insulators in which HSE06 gave a value, most of them with a U, the electronic permittivity was typically 5% from the measured one (12 crystals, whose mean errors reached 10%), and the static one typically 7% (15, many measured at room temperature, whose mean errors reached 21%), but no tested crystal had a moment on a 4d or 5d metal."}, "notes": ["Perturbation theory here doesn't take r²SCAN with spin, so the electronic permittivity is HSE06's, on the same structure.", "The indices and the reflectance, at normal incidence, hold well below the gap and above the vibrations, and the polarisability is by Clausius and Mossotti's relation. A single permittivity is a mean over directions, and the single index and the reflectance follow from the mean electronic permittivity. The principal indices are listed lowest first, and the birefringence is their spread.", "Tensors have x along a and y in the plane of a and b, and a Born tensor is that of the atom at its site's listed position, with a row for each direction of the field. An element's sites are numbered in the structure's order.", "The listed frequencies are harmonic, at Γ and transverse, with each degenerate set given once. Stability away from Γ wasn't calculated.", "The remaining notes are on the crystal's structure and ground state.", "The gap in r²SCAN+U may be too narrow, but a U on Mo or W can also open a gap in a crystal that is really a metal.", "r²SCAN+U can choose the wrong magnetic order, or give one to a crystal that really has none.", "A U can give moments to a compound with one d electron that really has none, as it does the metal SrVO₃, and VO₂, whose ions really pair."], "caution": "Some of these results are doubtful; see the notes after them.", "values": {"static_permittivity": 22.5, "electronic_permittivity": 4.44, "ionic_permittivity": 18.1, "refractive_index": 2.11, "principal_refractive_indices": [2.099, 2.107, 2.113], "birefringence": 0.014, "reflectance_below_the_gap": 0.127, "electronic_polarisability_Å3_per_formula_unit": 16.9, "static_permittivity_tensor": [[22.8, 0, -1.0], [0, 23.8, 0], [-1.0, 0, 21.0]], "electronic_permittivity_tensor": [[4.46, 0, -0.02], [0, 4.44, 0], [-0.02, 0, 4.41]], "born_charges_e": [{"site": "Sr", "mean": 2.51, "tensor": [[2.6, -0.21, -0.07], [-0.06, 2.5, 0.01], [0.04, 0.07, 2.43]]}, {"site": "In", "mean": 4.18, "tensor": [[4.22, -0.39, 0.4], [0.15, 4.17, 0.04], [-0.35, 0.15, 4.14]]}, {"site": "Mo", "mean": 6.42, "tensor": [[6.71, 0.35, -0.46], [0.63, 6.48, -0.13], [0.21, -0.15, 6.06]]}, {"site": "O1", "mean": -2.54, "tensor": [[-1.93, -0.09, -0.38], [-0.17, -1.69, 0.17], [-0.44, 0.14, -4.02]]}, {"site": "O2", "mean": -2.73, "tensor": [[-3.46, 1.31, 0.23], [1.36, -2.91, -0.21], [0.21, -0.12, -1.81]]}, {"site": "O3", "mean": -2.54, "tensor": [[-2.67, -1.03, 0.25], [-1.08, -3.23, 0.35], [0.26, 0.26, -1.71]]}], "infrared_active_frequencies_cm-1": [97, 101, 109, 115, 126, 137, 140, 149, 153, 189, 200, 211, 218, 219, 225, 239, 243, 270, 274, 301, 315, 325, 343, 353, 369, 389, 439, 550, 552, 567, 569, 579, 583], "permittivity_that_each_adds": [0.01, 0.36, 0.64, 0.31, 0.15, 1.92, 0.21, 0.46, 0.72, 1.23, 2.36, 0.73, 1.49, 0.92, 0.42, 0.28, 0.51, 0.01, 0.12, 0.73, 0.63, 0.43, 0.98, 0.63, 0.04, 0.01, 0.05, 0.27, 0.16, 0.3, 0.44, 0.01, 0.59], "other_optical_frequencies_cm-1": [99, 112, 114, 137, 137, 143, 149, 165, 172, 225, 250, 276, 290, 322, 380, 392, 394, 421, 533, 533, 541, 690, 767, 784], "highest_polar_longitudinal_frequency_cm-1": 754}, "structure": {"cell": {"a": 5.694, "b": 5.74, "c": 9.883, "beta": 124.66}, "sites": [["Sr", "4e", 0.2557, 0.0318, 0.7513], ["In", "2a", 0, 0, 0], ["Mo", "2d", 0.5, 0, 0.5], ["O", "4e", 0.189, 0.0196, 0.2585], ["O", "4e", 0.2663, 0.6988, 0.0321], ["O", "4e", 0.3343, 0.2213, 0.0402]], "relaxed_in": "r²SCAN+U (U = 2.7 eV on Mo)", "starting_structure": "a calculated one from the Alexandria database"}, "ground_state": {"method": "r²SCAN+U", "program": "dft", "energy_above_hull_meV_per_atom": 8, "magnetic_order": "ferromagnetic"}, "notes_on_the_results": {"notes": ["Of the 18.1 that the ions add to the mean permittivity, 2.36 comes from the vibration at 200 cm⁻¹ (kinetic energy 49% O, 29% In and 12% Sr), 1.92 from that at 137 cm⁻¹ (56% Sr, 23% O and 14% In) and 1.49 from that at 218 cm⁻¹ (50% In and 45% O). The lowest vibration that adds 0.1 or more is at 101 cm⁻¹ (77% Sr and 14% In), and adds 0.36. The polar vibrations' mean frequency, weighted by what each adds and taken over inverse squares, is 189 cm⁻¹.", "The lowest optical vibration's kinetic energy is 69% Sr, 13% In and 11% O, and the highest one's 100% O.", "Where the gap without exact exchange is narrow or closed, as it is here, HSE06's electronic permittivity can be far off.", "The structure's symmetry forbids piezoelectricity.", "For comparison, the crystal was relaxed again and calculated wholly in PBEsol, with a U of 4.38 eV on Mo. Its volume there is 1.1% smaller. Its gap on the k-mesh is then 1.14 eV. That gives a mean electronic permittivity of 5.13 and a static one of 23.5, with the lowest vibration at 94 cm⁻¹. That relaxation, and any run in PBEsol with phonons or Berry phases, count in this record's times, but not in its values."]}, "run_times": {"this_property": ["r²SCAN+U finite-difference Γ-point phonons with their ground state (20 atoms, 96 k-points, spin-polarised): 21 min on 16 vCPUs (Intel Xeon).", "r²SCAN+U single point with Berry-phase polarisation, 31 runs (20 atoms, 245 k-points, spin-polarised): 20 s to 2.9 min each on 16 vCPUs, summing to 53 min.", "HSE06 single point (20 atoms, 36 k-points, spin-polarised): 4.8 min on 16 vCPUs (Intel Xeon).", "HSE06 DFPT permittivity and Born charges with their ground state (20 atoms, 36 k-points, further k-points of its own for the field's response, spin-polarised): 11 min on 32 vCPUs (Intel Xeon).", "PBEsol+U single point, 4 runs (20 atoms, spin-polarised): from 9 s (24 k-points, light settings) to 16 s (36 k-points) on 4 vCPUs (AMD EPYC), summing to 51 s.", "PBEsol+U single point (20 atoms, 150 k-points, spin-polarised): 16 s on 16 vCPUs (AMD EPYC).", "PBEsol+U search for the lowest filling of the orbitals, 2 runs (20 atoms, 12 k-points, spin-polarised, light settings): 11 s to 2.0 min each on 4 vCPUs (AMD EPYC).", "PBEsol+U relaxation (20 atoms, 36 k-points, spin-polarised, 7 steps): 17 s on 16 vCPUs (AMD EPYC).", "PBEsol+U single point with band energies, 3 runs (20 atoms, 150 k-points, spin-polarised): from 14 s (bands at 10 k-points) to 30 s (bands at 97 k-points) on 16 vCPUs (AMD EPYC), summing to 61 s.", "PBEsol+U DFPT Γ-point phonons, permittivity and Born charges with their ground state (20 atoms, 96 k-points, further k-points of its own for the field's response, spin-polarised): 8.5 min on 16 vCPUs (Intel Xeon).", "Together these used 30 vCPU-hours."]}}